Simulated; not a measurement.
{"formula": "Nb4GeB2As", "space_group": "P-6m2", "property": "optical response and colour of a metal", "method": {"name": "r²SCAN", "program": "dft", "known_error": "In our tests on 21 metals, its reflectance near 633 nm missed the measured one by 4 percentage points in the median, but by 19 to 28 in copper, TiN and AuAl₂, and in an earlier test by 38 in VN."}, "notes": ["The spectrum is that of independent particles, without local fields or spin–orbit coupling. The free electrons' damping isn't calculated, but taken as 0.1 eV. The transitions between bands are smeared by 0.1 eV, and their lifetimes, which would smooth peaks and dips, are left out.", "A reflectance is a flat surface's at normal incidence, and the colour is that of its mirror reflection in daylight. They and ε are means over polarisations. The film is free-standing and has that mean ε, and the sunlight is AM1.5G. The sphere is far smaller than the wavelength, and a value for a range is a mean over photon energy.", "The lowest plasmon is taken as the first energy at which ε₁ rises through zero with an ε₂ under 2, or under 5 if that zero is sharp. The strongest peak of energy loss can lie far higher. Over 8 eV ε₁ often grazes zero, so the plasmon can be many eV wide, and another zero could have counted. Its energy hasn't been tested against measurement."], "values": {"unscreened_plasma_energy_of_free_electrons_eV": 3.63, "least_unscreened_plasma_energy_over_polarisations_eV": 2.75, "polarisation_of_plasmon_and_onset": "along c", "lowest_plasmon_eV": 20.49, "interband_onset_eV": null, "reflectance_percent": {"450 nm": 45, "550 nm": 46, "633 nm": 51, "650 nm": 52}, "permittivity_at_633_nm": {"ε1": 5.9, "ε2": 20}, "interband_ε2": {"0.5 eV": 29, "0.75 eV": 26, "1 eV": 33, "1.25 eV": 28, "1.5 eV": 21, "2 eV": 19, "3 eV": 16, "5 eV": 14}, "colour_CIELAB": {"L*": 74, "a*": 3, "b*": 2, "C*": 4}, "sunlight_absorbed_by_an_opaque_piece_percent": 48, "daylight_through_a_10_nm_film_percent": 26, "width_of_hyperbolic_range_eV": 0.0, "absorption_of_a_small_sphere_in_water_um2_per_um3": {"400 to 700 nm": 12, "700 to 1350 nm": 4.2}, "mean_interband_ε2_from_800_to_2500_nm": 28}, "structure": {"cell": {"a": 3.343, "c": 12.327}, "sites": [["Nb", "2g", 0, 0, 0.3534], ["Nb", "2h", "1/3", "2/3", 0.1552], ["Ge", "1a", 0, 0, 0], ["B", "2i", "2/3", "1/3", 0.2528], ["As", "1d", "1/3", "2/3", 0.5]], "relaxed_in": "r²SCAN", "starting_structure": "a calculated one from the Open Quantum Materials Database"}, "ground_state": {"method": "r²SCAN", "program": "dft", "energy_above_hull_meV_per_atom": 63, "magnetic_order": "none"}, "notes_on_the_results": {"notes": ["The free electrons' plasma energy is 3.63 eV (2.8 across c and 4.9 along c). The plasmon is given for light polarised along c, where the crystal conducts best. That polarisation's ε₁ first rises through zero at 0.74 eV, but with an ε₂ of 29 that is too damped to count as a plasmon. The lowest zero that is sharp, or has little loss, is the plasmon at 20.49 eV.", "Up to 8 eV, the mean ε₂ of the transitions between bands has a local peak of 35 at 1.1 eV. For light polarised along c, the ε₂ of the transitions between bands is already over 1 at 0.3 eV, the lowest energy that is looked at, so no onset is given. A clear window, in which it stays under 1 just above the plasmon, is looked for only where the plasmon lies under 5 eV.", "At 633 nm, by axis, ε is 10 + 22i across c and −2.3 + 15i along c. Depending on the polarisation, it reflects 50% across c and 53% along c, a contrast of 2 points by the unrounded values.", "The absorption of a small sphere of it in water has no strong, clear peak between 0.5 and 5 eV, but rises to 35 μm² per μm³ by 5 eV. The sphere's plasmon needs ε₁ near −3.5 and a small ε₂.", "From 1.12 eV to 2.08 eV, ε₁ is negative for one polarisation and positive for another, and that is the widest of several such stretches. But to count as hyperbolic it has to be larger in size than ε₂ in both, and no such range is 0.05 eV wide. Within that stretch it comes nearest at 1.40 eV, where ε is 14 + 19i across c and −14 + 32i along c."]}, "run_times": {"this_property": ["r²SCAN single point with independent-particle optics (8 atoms, 676 k-points, 102 bands, k·p interpolation between the k-points): 41 s on 4 vCPUs (AMD EPYC)."]}}